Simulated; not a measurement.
{"formula": "HfO2", "space_group": "P4_2/mnm", "property": "point defect", "of": {"defect": "Sc on Hf's site"}, "method": {"name": "r²SCAN supercell at one k-point, searched from several starting structures in PBEsol, relaxed in VASP, given its energies by single points in our DFT code, corrected for its size, and set against HSE06's band edges", "program": "VASP 6.6.1 for the supercells' structures, with our DFT code for their energies, our DFT code for the band edges and the permittivity, and pydefect 0.10.1 for the correction", "known_error": "Twenty-four acceptors' levels were 0.26 eV from measured ones on average, and mostly too deep, and localised holes were up to 0.8 eV too deep; formation energies were 0.5 eV off for Schottky and Frenkel pairs, nearly all in halides, and a like calculation of neutral oxygen vacancies was 0.8 eV off. All those tests but the oxygen vacancies' had VASP's energies for the supercells, and not our DFT code's. The cells weren't relaxed again in our DFT code, which would usually change the energies only slightly. A capture's relaxation and emission peak are more sensitive to that."}, "notes": ["Charges from +1 to −1 were calculated, in a supercell of 72 atoms whose images lie 9.7 Å apart. There, at one mean-value k-point, away from Γ, VASP relaxed ten defect structures with PBEsol, and then, with r²SCAN, the best at each charge that the defect held. A relaxation stops, often at its first step in the second functional, once it is predicted to gain under 4 meV more in the first or 8 meV in the second, and that gain is counted. One that runs out of steps may have up to 50 meV left. The size correction (after Kumagai and Oba) uses a static permittivity of 25 to 29 by axis.", "Where Sc has a partly filled d or f shell, its levels are less sure, since r²SCAN misplaces such a shell.", "The remaining notes are on the crystal's structure and ground state.", "The gap in r²SCAN is typically 20 to 30% too narrow, by our tests."], "caution": "Some of these results are doubtful; see the notes after them.", "values": {"host_band_gap_eV": 5.63, "stable_charges": null, "transition_levels": [{"charges": "0/-1", "above_valence_band_eV": null, "below_conduction_band_eV": null}], "formation_energy_with_fermi_level_at_valence_band_top_eV": {"+1": null, "0": 1.8, "-1": 2.42}, "formation_energy_with_fermi_level_in_mid_gap_eV": -0.4, "growth_for_these_energies": {"favours_the_defect": "most", "chemical_potentials_from_elements_at_0_K_eV": {"Sc": -8.02, "Hf": -9.08}, "in_equilibrium_with": ["O₂ gas at 1000 K and 1 bar", "solid Sc₄Hf₃O₁₂ from the Materials Project"]}, "unpaired_electrons": {"0": 1, "-1": 0}, "capture_of_a_carrier": {"charge_before": 0, "captures": "electron", "zero_phonon_line_eV": 5.02, "relaxation_energy_eV": 1.26, "mean_phonon_energy_meV": 50, "huang_rhys_factor": 25.3, "classical_barrier_to_nonradiative_capture_eV": 2.81, "emission_peak_if_radiative_eV": 3.76, "emission_width_at_300_K_eV": 0.68}}, "structure": {"cell": {"a": 4.838, "c": 3.22}, "sites": [["Hf", "2a", 0, 0, 0], ["O", "4f", 0.3051, 0.3051, 0]], "relaxed_in": "r²SCAN", "starting_structure": "a calculated one from the Materials Project"}, "ground_state": {"method": "r²SCAN", "program": "our DFT code", "energy_above_hull_meV_per_atom": 41, "magnetic_order": "none"}, "notes_on_the_results": {"notes": ["Aligned by the mean electrostatic potential, HSE06's valence-band top lies 0.69 eV below r²SCAN's, and its conduction-band bottom 0.47 eV above r²SCAN's, whose gap is 4.47 eV with the supercell's settings. These values leave out spin–orbit coupling, which hardly changes the ground state's gap. Unless it is said below, a deep level stays put while those edges move, so its depth changes by that edge's shift.", "The formation energies and levels are from single points in our DFT code with r²SCAN, at the same k-point, on the structures that VASP relaxed: the perfect cell's and the defect's at charges of +1 and −1, and also as the trapped hole distorts it. The elements' energies are our DFT code's too, as the chemical potentials are. The structures, the spins, the orbitals that decide which states count and the relaxation that follows a capture are VASP's. So are r²SCAN's own gap and band edges above, and the energy by which the perfect crystal traps a carrier, which therefore compares only roughly with the energies here.", "At the level (0/−1) the hole is localised on a single O (one with 2 Hf and 1 Sc neighbours). Its energy is taken from the orbital that it empties, in the distorted cell with that orbital filled, since r²SCAN would spread it out, and moves with the valence-band top from r²SCAN to HSE06. It isn't known whether the defect can turn positive, since no starting structure put a second hole into the first one's distortion.", "At a charge of −1, it has 6 O at 2.13 Å, where Hf had 6 O at 2.09 Å. At a charge of 0 the defect has the localised hole. 74% of its orbital is on one O. The O's 2 bonds to Hf, of 2.05 Å, lengthen by 0.14 Å, and its bond to Sc, of 2.13 Å, lengthens by 0.12 Å.", "At a charge of +1 it or the atoms near it can rearrange, but the best such structure that was found didn't come out stable: it has 6 O at 1.99 to 2.21 Å, where Hf had 6 O at 2.09 Å, and lies 0.3 Å off the site, and one O atom has moved 1.1 Å off its site, and two O have formed a bond of 1.50 Å.", "At a charge of 0 the defect can capture an electron from the conduction-band bottom, which frees 5.02 eV. The atoms then move, by 3.3 amu^½ Å in mass-weighted distance, and give 1.26 eV to phonons, so the emission peaks at 3.76 eV. Of that relaxation, 0.40 eV is the correction for the cell's size, mostly for the ions' polarisation beyond it. The motion and its forces are only those within the cell. By the forces that set off that motion, the phonons' mean energy is 50 meV, and so the Huang–Rhys factor is 25. That makes the band 0.59 eV wide at half its height in the cold, and 0.68 eV at 300 K. The two states' parabolas cross 2.8 eV up, which is the classical barrier to capture without light. Any error in HSE06's gap passes into these energies. Stiff modes rule the phonons' mean energy, so the Huang–Rhys factor is a lower bound. The electron is taken from its band's edge, though by this method it first traps itself in this crystal, by 0.15 eV, which would lower the zero-phonon line by as much. In our tests in GaN, this method's emission peaks were 0.15 to 0.9 eV too low.", "By this method a hole also traps itself in the perfect crystal, by 0.31 eV, so no more than the rest of its depth binds it to the defect.", "O₂ is taken as no richer than at 1000 K and 1 bar, and all else is at 0 K. With the Fermi level less than 3.22 eV below the conduction-band bottom its energy is below zero, so it would form until it had pushed the Fermi level back.", "Only the nearest neighbours are listed, so longer bonds may be left out. HSE06 often makes so wide a gap too narrow, by a few tenths of an eV or, in the widest, by over 2 eV, so levels may lie further from one edge or both than is given, and one just inside the true gap may be missed. The edges' error also passes into the formation energies of charged states, and of those with a shallow or localised carrier.", "With two or more holes, this defect may have a lower structure than the search found, since two O atoms can then bond, and not every pair was tried. So the values that this is likeliest to change aren't given, and the others are for the structures that were found.", "The remaining notes are on the crystal's structure and ground state.", "The crystal lies 41 meV per atom above another structure of this formula, a measured one (COD 1528988) in space group P2_1/c."]}, "run_times": {"this_property": ["Our DFT code, r²SCAN single point (6 atoms, 175 k-points): 6 s on 4 vCPUs (Intel Xeon).", "Our DFT code, HSE06 single point with band energies (6 atoms, 64 k-points, bands at 1 k-point): 12 s on 16 vCPUs (Intel Xeon).", "Our DFT code, r²SCAN single point with band energies (6 atoms, 250 k-points, bands at 4 k-points): 4 s on 4 vCPUs (Intel Xeon).", "Our DFT code, r²SCAN DFPT Γ-point phonons, permittivity and Born charges with their ground state (6 atoms, 175 k-points, further k-points of its own for the field's response): 26 s on 4 vCPUs (Intel Xeon).", "pydefect, finite-size charge corrections, 14 runs: 2 to 3 s each on 4 vCPUs (AMD EPYC), summing to 29 s.", "Our DFT code, r²SCAN single point, 4 runs (72 atoms, 1 k-point): from 20 s to 1.9 min (charged cell) on 4 vCPUs (Intel Xeon), summing to 5.4 min.", "Our DFT code, r²SCAN single point with band energies (6 atoms, 250 k-points, bands at 22 k-points): 21 s on 4 vCPUs (Intel Xeon).", "Its runs, timed or not, include those on the perfect crystal, and any on an element, but not those behind its hull of competing phases."]}}